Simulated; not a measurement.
{"fragment": "Zn(C2H5)2", "formula": "ZnC4H10", "covered_by": "Me-amd*, 4 in the cell, or 2.5 a nm²", "abbreviations": {"Me-amd": "N,N'-dimethylacetamidinate, C4H9N2"}, "face": "Rh(111)", "about": "Part of a network of reactions for the thermal atomic layer deposition of Rh on itself. The slab was cut from the crystal at rev-vdW-DF2's lattice (a = 3.811 Å), and is 6.6 Å thick, with its lowest 50% of atoms held. In rev-vdW-DF2's tests of this slab with Cl, CO and an adatom, a finer k-mesh than the energies' moved an energy of adsorption by up to 0.01 eV (0.6%), a wider cell (where the site was the same) by 0.04 eV (2.1%), and more held layers by 0.06 eV (3.0%), where the percentages are of those energies' mean size. The clean slab has no moment in rev-vdW-DF2, but r²SCAN+rVV10 has a magnetic state that is 3 meV an atom lower, which isn't used.", "method": "Plane-wave PAW DFT in our DFT code. rev-vdW-DF2 made the structures and vibrations, from starts that learned potentials proposed, and r²SCAN+rVV10, optB88-vdW and RPBE are single points on those structures. optB88-vdW is close kin to rev-vdW-DF2, so their agreement shows little. RPBE has no dispersion, so it binds large fragments too weakly, to the slab and to each other. A star marks what is adsorbed. Energies are electronic, with no zero-point energy unless they say so. PET-MAD ran with D3 dispersion. The slab is Rh100, with its lowest 50 atoms held, in a cell of 1.57 nm² by 27.5 Å, with a dipole correction. Its k-mesh is 2×2 shifted for structures and 3×3 for energies, which are extrapolated from a Gaussian smearing of 0.2 eV. Each energy had a search for lower electronic states. rev-vdW-DF2's also tested for a magnet, and the other methods have spin only where it found one. In a bond or a structure the slab's atoms are marked (s) and the layer's (l), and z is from the slab's highest atom under the layer alone. Atoms count as bonded within 1.22 times the sum of their covalent radii plus 0.1 Å, and hollows of different stacking aren't told apart. Wavenumbers are with the slab held still, so by the reduced mass the stretch of a bond to one of its atoms is too low, by up to about half where that atom is much the lighter. The layer is held still too, so the stretch of a heavy atom's bond to one of its light atoms can be several times too low. The layer's copies are spectators, and whatever the equation names is added to them. Every structure has that same count, which stay whole on the slab but are arranged anew, and its energy is taken against the layer alone, as its own search arranged it, which needn't be the lowest way. What is added can squeeze the spectators into the rest of a small cell, which can cost more than on a wide face at this coverage. Only a metal atom that is added, bare or in a complex, may bond to spectators, and not if one of its ligands is their like. Any other bond to one counts as another species, and so as another step. Whether such a layer would form, or last at a process's temperature, isn't tested here.", "the_layer_alone_in_rev-vdW-DF2": {"copies_by_their_bonds": {"N to 1 Rh (×2)": 4}}, "known_errors": ["Against 9 binding energies of H, O and small molecules on Ru, Rh and Ir, derived from measurements, the mean absolute error was 0.33 eV (29% of the mean size) in rev-vdW-DF2, 0.49 (43%) in r²SCAN+rVV10, 0.33 (29%) in optB88-vdW and 0.29 (25%) in RPBE. In rev-vdW-DF2, all of them were too strong. RPBE's error is mostly that of NH₃ and two alkanes, which it binds too weakly or not at all. In rev-vdW-DF2, 7 differences between them of over 0.2 eV (0.61 on average) were 25% off, and 100% had the right sign. So rev-vdW-DF2 missed our pass mark (0.2 eV and 25%, with differences under 50% off and 85% right in sign). Trends between faces are barely tested. No measured case had a halogen, a precursor or a large ligand, or was on Mo or a compound.", "In all 26 whole reactions that were checked against tabulated enthalpies (of metal halides, carbonyls and RuO₄), all four methods put the way from the gaseous precursor to the film too far uphill, by a mean 1.6 to 1.9 eV a molecule (47% to 57% of the mean size). Their spread doesn't show this error, and how it's shared among the steps is unknown.", "That check is of clean faces. Among spectators only two values were checked, water's binding among O on Ru and CO's barrier to burning among O on Rh (with 0.44 of a layer, against the measured 0.5), and the mean absolute error was 0.18 eV (20% of the mean size) in rev-vdW-DF2, 0.33 (37%) in r²SCAN+rVV10, 0.18 (21%) in optB88-vdW and 0.27 (30%) in RPBE. These are too few for a pass.", "A lower arrangement may exist. A fragment that is no step's reactant has seldom had such a start.", "Of 161 random states and tops on covered faces, a search twice as long from another seed found one lower by over 0.1 eV for 29 (18%), by 1.12 eV at most, and only a higher one for 25. It found one for 1 of the 2 that had none.", "In 14 random cases with no spin in the narrower cells, VASP's r²SCAN+rVV10 gave the saddles' heights over their two ends within 0.008 eV of this program's on average (1.0% of their mean size), and 0.04 eV at worst."], "search": "The learned potential PET-MAD relaxed 56 starts, and then 32 changes to the lowest. The starts brought the free molecule down onto the layer or into a hole in it, or took its poses from the clean face, so a lower form may lie behind a barrier. Some were set aside, as it broke up (6 starts). Another learned potential relaxed the lowest again. DFT relaxed 5 of the proposed structures.", "reaction": "Zn(C2H5)2(g) → Zn(C2H5)2*", "its_energy_eV": {"covered": {"rev-vdW-DF2": -0.87, "r²SCAN+rVV10": -1.32, "optB88-vdW": -1.01, "RPBE": 1.47, "range": "2.79 eV, 239% of their mean size (0.45 eV without RPBE)", "signs": "differ, but only by RPBE's"}}, "entrance": "PET-MAD pressed the molecule through the layer onto the slab and lifted it off in several ways, and DFT relaxed only the highest point of the lowest one or two, with the height of its centre held and springs that keep its bonds from stretching far, which can raise it. A point whose layer then moved by over 0.8 Å is passed over, so the easiest way in may be lower. It lay 4.9 Å from the slab, and at -0.19 eV against the free molecule in rev-vdW-DF2. So no clear barrier over the gas was seen, but the potential may hide one further in. The layer moved by up to 0.4 Å in that relaxation, so a point further in may lie higher.", "in_rev-vdW-DF2": {"bonded": "Zn to 3 Rh", "bonds_to_the_slab_Å": {"Zn1–Rh(s)": [2.57, 2.62, 3.05]}, "own_bonds_Å": {"Zn1–C2": 2.04, "C2–C5": 1.53, "Zn1–C9": 2.05, "C9–C12": 1.53}, "bader_charge_e": -0.09, "bader_charges_e": {"Zn1": 0.61, "C2": -0.26, "C5": 0.03, "C9": -0.25, "C12": 0.03}, "work_function_eV": {"the_layer_alone": 3.09, "with_it": 3.3}, "wavenumbers_cm-1": "51 55 79 84 91 110 139 166 179 220 234 245 274 424 445 584 640 878 891 910 914 967 976 1083 1100 1193 1202 1343 1351 1402 1413 1428 1435 1444 1451 2856 2866 2920 2921 2940 2945 2965 2970 3003 3007", "to_the_nearest_spectators_Å": ["H3–H(l) 2.04", "H4–H(l) 2.14", "Zn1–H(l) 2.83"], "structure_Å": "Zn1 0.00 0.00 2.10; C2 -0.41 1.73 3.10; H3 -1.46 1.96 2.85; H4 0.20 2.52 2.63; C5 -0.22 1.70 4.61; H6 0.80 1.41 4.91; H7 -0.90 0.97 5.10; H8 -0.43 2.68 5.07; C9 0.12 -1.80 3.07; H10 -0.94 -2.11 3.10; H11 0.65 -2.56 2.47; C12 0.70 -1.67 4.48; H13 0.05 -1.08 5.13; H14 0.83 -2.66 4.96; H15 1.69 -1.18 4.49; Rh(s) 1.79 1.09 -0.12; Rh(s) 0.47 -1.25 -0.09; Rh(s) -0.88 1.10 -0.12; H(l) -2.01 3.65 1.85; H(l) 2.18 2.52 3.43; H(l) -2.53 0.13 3.35"}, "notes": ["On the clean face it relaxed to Zn(C2H5)* + C2H5*.", "Some of the clean face's values are from a cell of another width."], "doubts": ["Some of these results are doubtful; see the notes after them."], "notes_on_the_results": {"doubts": ["On PET-MAD 6 of 56 starts of Zn(C2H5)2* broke up, so it may split where it reaches the slab, as most of those starts put it in a ready hole in the layer. Its state is only the lowest that stayed whole."]}, "run_times": ["a search for a fragment's layers with the learned potential PET-MAD (220 atoms): 6,507 s on 16 vCPUs (AMD EPYC).", "anneals by molecular dynamics, and relaxations with a learned potential, and not DFT (160 atoms): 91 s on one shared H100.", "relaxations with a learned potential, and not DFT, 2 runs (160 to 175 atoms): 2 to 4 s each on one shared H100.", "rev-vdW-DF2 relaxation of a slab in our DFT code, 9 runs (160 to 175 atoms): 304 to 687 s each on 16 vCPUs (AMD EPYC).", "rev-vdW-DF2 single point on a slab in our DFT code, with a search for lower electronic states, 4 runs (160 atoms): 78 to 1,406 s each on 16 vCPUs (AMD EPYC, Intel Xeon).", "a search for a fragment's poses with the learned potential PET-MAD (115 atoms): 2,335 s on 16 vCPUs (AMD EPYC).", "a search for a fragment's poses among spectators with the learned potential PET-MAD (175 atoms): 3,527 s on 16 vCPUs (Intel Xeon).", "r²SCAN+rVV10 single point on a slab in our DFT code, with a search for lower electronic states, 4 runs (160 to 175 atoms): 514 to 2,113 s each on 16 vCPUs (AMD EPYC, Intel Xeon).", "optB88-vdW single point on a slab in our DFT code, with a search for lower electronic states, 4 runs (160 to 175 atoms): 143 to 484 s each on 16 vCPUs (AMD EPYC, Intel Xeon).", "RPBE single point on a slab in our DFT code, with a search for lower electronic states, 4 runs (160 to 175 atoms): 109 to 453 s each on 16 vCPUs (AMD EPYC, Intel Xeon).", "a run of our DFT code that needed more memory, 3 runs (160 to 175 atoms): 605 to 804 s each on 16 vCPUs (Intel Xeon).", "rev-vdW-DF2 single point on a slab in our DFT code, with a search for lower electronic states, 3 runs (160 to 175 atoms): 662 to 1,153 s each on 32 vCPUs (AMD EPYC, Intel Xeon).", "rev-vdW-DF2 force constants of an adsorbate by finite differences in our DFT code, 3 runs (175 atoms): 1,216 to 3,602 s each on 16 vCPUs (AMD EPYC, Intel Xeon).", "rev-vdW-DF2 relaxation with a molecule's height held in our DFT code, with the learned potential PET-MAD choosing the steps, 2 runs (175 atoms): 324 to 1,828 s each on 16 vCPUs (Intel Xeon)."]}